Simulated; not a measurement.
{"material": "amorphous Zr₀.₉Si₀.₁O₂ on GaN", "family": "amorphous insulators on GaN and silicon carbide", "design": {"channel": "GaN", "host": "Zr", "guest": "Si", "share": 0.1, "nitrogen": 0}, "what": "one cell of amorphous Zr₀.₉Si₀.₁O₂", "formula": "Zr30O66Si3", "method": "Quenched from the melt with the learned potential PET-MAD, which also gave the vibrations, and relaxed with its cell in r²SCAN (our DFT code). The gap with vibrations is from one snapshot, so its difference from the gap at rest is noisy. A gap is at Γ. It passes over one filled level for every 20 anions, and up to as many empty ones that are spread over fewer than ten atoms. The optical permittivity is from r²SCAN in VASP.", "check_against_measurements": {"summary": "Barriers for holes were compared with 18 photoemission values from three groups, mostly of simple oxides on GaN. A change of insulator within one group's values was 0.63 eV off, against 1.03 eV for predicting no change, but among the metal oxides alone it was hardly better than predicting no change. Barriers for electrons failed the same check (1.6 eV off, no better than no change), and oxynitrides, the interface's own dipole and the other properties are unchecked.", "properties": {"barrier for holes": {"bar": "missed, with an error in a change of 0.63 eV, where 0.5 was allowed and predicting no change gives 1.03", "least_change_taken_as_resolved": "0.65 eV"}}, "failed": {"barrier for electrons": "an error in a change of 1.63 eV, against a bar of 0.50 and 1.60 for predicting no change"}}, "known_limit": "Against 12 measured cases on GaN and SiC, ten of this method's conduction edges were within about 0.8 eV, as often high as low. MgO's was about 3 eV too low, and that of an oxide of Al and Ti 1.5 eV too high. So a change in the barrier for electrons between insulators was no better than predicting none.", "caveats": ["By our own rule, a cell is partly crystallised if its cations' strongest Bragg peak is over half a perfect crystal's. Glassy ones have 0.15 to 0.4 of it, and some lie between.", "The hybrid's gaps of these glasses can miss those of real films by about 2 eV either way. Silica's is 9.9 eV against a measured 8.9 (Afanas'ev and Stesmans, 2000), and MgO's barriers on GaN are 2.3 eV for holes and 0.1 for electrons, against a measured 1.2 and 2.8 (Supardan and colleagues, 2019)."], "quench_ps": 13.8, "partly_crystallised": false, "density_g_cm3": 4.886, "optical_permittivity_zz": 4.208, "gap_ev": {"r2scan": 4.316, "hse06": 5.41, "dielectric_dependent_pbe0": 6.058, "dielectric_dependent_pbe0_with_vibrations": 5.699}, "cations": {"Si": {"anions_around": 4.333, "median_bond_angstrom": 1.649}, "Zr": {"anions_around": 6.4, "median_bond_angstrom": 2.122}}, "largest_force_left_ev_angstrom": 0.027, "structure_from_learned_potential": {"lattice_angstrom": [[10.947, 0.0, 0.0], [0.0, 10.947, 0.0], [0.0, 0.0, 10.947]], "sites_fractional": [["O", 0.5321, 0.5095, 0.095], ["Zr", 0.9092, 0.6027, 0.8112], ["Zr", 0.4412, 0.875, 0.6909], ["O", 0.1398, 0.2464, 0.8304], ["O", 0.9155, 0.5205, 0.3814], ["O", 0.3413, 0.2706, 0.687], ["O", 0.1337, 0.8015, 0.9105], ["Zr", 0.2506, 0.1063, 0.7569], ["O", 0.5988, 0.9113, 0.3076], ["O", 0.0576, 0.4915, 0.7612], ["Zr", 0.7266, 0.8285, 0.6165], ["O", 0.3525, 0.8295, 0.0058], ["O", 0.0862, 0.4299, 0.2544], ["O", 0.2816, 0.8987, 0.3491], ["O", 0.2057, 0.0441, 0.9427], ["Zr", 0.3053, 0.3501, 0.2981], ["O", 0.0775, 0.0335, 0.4102], ["O", 0.9269, 0.1964, 0.321], ["Zr", 0.0286, 0.7667, 0.0633], ["O", 0.0152, 0.7271, 0.7275], ["O", 0.4719, 0.2688, 0.2334], ["Zr", 0.9999, 0.9103, 0.8206], ["O", 0.0819, 0.6558, 0.4041], ["O", 0.5531, 0.8308, 0.5423], ["Zr", 0.4872, 0.3301, 0.0475], ["O", 0.3204, 0.7488, 0.7178], ["O", 0.6772, 0.1706, 0.8173], ["O", 0.8808, 0.781, 0.9218], ["Zr", 0.7575, 0.5239, 0.494], ["O", 0.9995, 0.954, 0.0479], ["Zr", 0.4326, 0.6695, 0.0378], ["Zr", 0.1851, 0.6555, 0.7958], ["O", 0.7759, 0.409, 0.1558], ["O", 0.3047, 0.3874, 0.1136], ["O", 0.1156, 0.1403, 0.1573], ["O", 0.7881, 0.4933, 0.6776], ["O", 0.16, 0.18, 0.5972], ["Zr", 0.6893, 0.7943, 0.9157], ["O", 0.1751, 0.6536, 0.1518], ["O", 0.6105, 0.7343, 0.0735], ["O", 0.6027, 0.1928, 0.6015], ["Zr", 0.2696, 0.0516, 0.4449], ["Zr", 0.0011, 0.0253, 0.2328], ["O", 0.8946, 0.213, 0.6002], ["O", 0.5924, 0.3878, 0.8927], ["Zr", 0.1644, 0.3625, 0.682], ["Zr", 0.0566, 0.1612, 0.9839], ["O", 0.5811, 0.5947, 0.504], ["Zr", 0.711, 0.5761, 0.1277], ["Zr", 0.9268, 0.3267, 0.1908], ["O", 0.4157, 0.6991, 0.2312], ["Zr", 0.5402, 0.7343, 0.3719], ["O", 0.0518, 0.8317, 0.2503], ["O", 0.2136, 0.221, 0.3712], ["Zr", 0.7519, 0.1144, 0.9781], ["O", 0.1242, 0.9814, 0.7181], ["O", 0.3493, 0.0116, 0.6078], ["O", 0.3716, 0.6916, 0.4574], ["O", 0.8869, 0.1668, 0.0947], ["O", 0.2672, 0.5167, 0.6641], ["Zr", 0.6313, 0.5369, 0.7921], ["Zr", 0.4002, 0.5271, 0.539], ["O", 0.6802, 0.1248, 0.3164], ["Zr", 0.5173, 0.0783, 0.2105], ["O", 0.8166, 0.7206, 0.4966], ["Si", 0.0766, 0.5018, 0.3934], ["O", 0.4395, 0.102, 0.3807], ["Zr", 0.2425, 0.7266, 0.3174], ["Zr", 0.1563, 0.492, 0.0594], ["O", 0.9142, 0.0936, 0.8627], ["Si", 0.334, 0.9719, 0.9749], ["Zr", 0.5118, 0.2749, 0.76], ["Zr", 0.5736, 0.2485, 0.431], ["O", 0.7427, 0.6999, 0.747], ["O", 0.2453, 0.5069, 0.3891], ["O", 0.6083, 0.184, 0.0751], ["O", 0.0336, 0.3477, 0.0356], ["Zr", 0.0268, 0.205, 0.4748], ["O", 0.4338, 0.3742, 0.4404], ["O", 0.7579, 0.5753, 0.9389], ["Zr", 0.9101, 0.7253, 0.3321], ["O", 0.8855, 0.6733, 0.1587], ["O", 0.7035, 0.3693, 0.4242], ["O", 0.0315, 0.5957, 0.9621], ["O", 0.4101, 0.2401, 0.9105], ["Si", 0.7175, 0.9878, 0.363], ["O", 0.3924, 0.0389, 0.0923], ["O", 0.516, 0.4463, 0.6771], ["O", 0.6962, 0.645, 0.3059], ["O", 0.8511, 0.9382, 0.6993], ["O", 0.2848, 0.5714, 0.9404], ["O", 0.5294, 0.6736, 0.8641], ["O", 0.6145, 0.8953, 0.7656], ["Zr", 0.7747, 0.1099, 0.6722], ["O", 0.839, 0.9227, 0.3082], ["O", 0.7, 0.9526, 0.0101], ["O", 0.3955, 0.9937, 0.8385], ["O", 0.7328, 0.9977, 0.5102], ["O", 0.0729, 0.3968, 0.5056]]}, "structure_after_r2scan": {"lattice_angstrom": [[10.733, 0.272, -0.073], [0.272, 11.129, 0.019], [-0.073, 0.019, 11.039]], "sites_fractional": [["O", 0.5354, 0.5176, 0.0947], ["Zr", 0.9093, 0.6029, 0.8149], ["Zr", 0.4369, 0.8657, 0.6957], ["O", 0.1284, 0.2403, 0.8185], ["O", 0.9148, 0.5286, 0.3818], ["O", 0.3383, 0.2663, 0.6932], ["O", 0.1335, 0.7947, 0.9134], ["Zr", 0.242, 0.098, 0.7477], ["O", 0.5962, 0.9124, 0.314], ["O", 0.0604, 0.4886, 0.7675], ["Zr", 0.7278, 0.8276, 0.6221], ["O", 0.3491, 0.8372, 0.0104], ["O", 0.0844, 0.4346, 0.2515], ["O", 0.2923, 0.9032, 0.345], ["O", 0.1979, 0.0416, 0.9371], ["Zr", 0.3121, 0.3408, 0.3036], ["O", 0.0793, 0.0364, 0.4044], ["O", 0.9263, 0.2001, 0.311], ["Zr", 0.0264, 0.7655, 0.0635], ["O", 0.0153, 0.723, 0.7312], ["O", 0.4894, 0.2737, 0.2371], ["Zr", 0.0028, 0.9077, 0.8241], ["O", 0.0846, 0.6533, 0.3973], ["O", 0.5485, 0.8222, 0.5486], ["Zr", 0.5005, 0.3396, 0.0527], ["O", 0.3165, 0.741, 0.7141], ["O", 0.6701, 0.1618, 0.8195], ["O", 0.8791, 0.7813, 0.9209], ["Zr", 0.7596, 0.5248, 0.4965], ["O", 0.9873, 0.95, 0.048], ["Zr", 0.4274, 0.6734, 0.0405], ["Zr", 0.188, 0.647, 0.7937], ["O", 0.7762, 0.4147, 0.1552], ["O", 0.3143, 0.3907, 0.1235], ["O", 0.1159, 0.1301, 0.1505], ["O", 0.7877, 0.4954, 0.679], ["O", 0.1619, 0.1766, 0.5888], ["Zr", 0.6851, 0.7937, 0.9179], ["O", 0.1819, 0.6536, 0.1488], ["O", 0.6057, 0.7373, 0.0737], ["O", 0.6081, 0.2019, 0.6027], ["Zr", 0.2738, 0.0537, 0.44], ["Zr", 0.0025, 0.0248, 0.2276], ["O", 0.892, 0.2037, 0.5946], ["O", 0.6044, 0.3897, 0.8935], ["Zr", 0.1624, 0.3602, 0.6775], ["Zr", 0.0539, 0.1669, 0.9761], ["O", 0.5771, 0.5893, 0.496], ["Zr", 0.7137, 0.5848, 0.1308], ["Zr", 0.9316, 0.3281, 0.1838], ["O", 0.4148, 0.7043, 0.2313], ["Zr", 0.5338, 0.7376, 0.376], ["O", 0.0571, 0.8324, 0.2486], ["O", 0.2056, 0.2228, 0.3662], ["Zr", 0.752, 0.1041, 0.9767], ["O", 0.1213, 0.9741, 0.7144], ["O", 0.3489, 0.0038, 0.6051], ["O", 0.3606, 0.6893, 0.4536], ["O", 0.8866, 0.1774, 0.0822], ["O", 0.2618, 0.5124, 0.6603], ["Zr", 0.6294, 0.5391, 0.7956], ["Zr", 0.3953, 0.5267, 0.5358], ["O", 0.6858, 0.1177, 0.3185], ["Zr", 0.5208, 0.0825, 0.2089], ["O", 0.8127, 0.7196, 0.4992], ["Si", 0.0777, 0.5006, 0.3919], ["O", 0.4372, 0.1137, 0.3746], ["Zr", 0.2376, 0.7386, 0.3112], ["Zr", 0.1616, 0.4923, 0.0625], ["O", 0.9136, 0.0923, 0.8575], ["Si", 0.3343, 0.9766, 0.9749], ["Zr", 0.5114, 0.2817, 0.7653], ["Zr", 0.5889, 0.2511, 0.4296], ["O", 0.7391, 0.6978, 0.7492], ["O", 0.2438, 0.4905, 0.3981], ["O", 0.614, 0.1817, 0.077], ["O", 0.0449, 0.3467, 0.0344], ["Zr", 0.0224, 0.2064, 0.468], ["O", 0.4408, 0.3711, 0.4451], ["O", 0.7583, 0.5814, 0.9424], ["Zr", 0.9068, 0.7262, 0.3348], ["O", 0.886, 0.6777, 0.1613], ["O", 0.7151, 0.3698, 0.4277], ["O", 0.0308, 0.5942, 0.9664], ["O", 0.416, 0.26, 0.9191], ["Si", 0.7163, 0.9817, 0.3699], ["O", 0.3944, 0.0469, 0.0874], ["O", 0.5109, 0.4526, 0.6831], ["O", 0.6959, 0.6528, 0.3063], ["O", 0.8506, 0.9345, 0.703], ["O", 0.2894, 0.5684, 0.9425], ["O", 0.524, 0.6801, 0.8642], ["O", 0.6115, 0.894, 0.7671], ["Zr", 0.7756, 0.1074, 0.6748], ["O", 0.8429, 0.9185, 0.3165], ["O", 0.6947, 0.9488, 0.0129], ["O", 0.3929, 0.993, 0.8383], ["O", 0.7256, 0.993, 0.516], ["O", 0.0648, 0.3955, 0.504]]}, "run_times": ["r²SCAN and HSE06 on the channel's crystal in our DFT code (4 atoms): 11 s on 16 vCPUs (Intel Xeon).", "melt, quench and vibrations of the glass with PET-MAD, 6 runs (99 atoms): 1,009 to 1,249 s each on 4 vCPUs (Intel Xeon).", "r²SCAN relaxation of the glass in our DFT code, 6 runs (99 atoms): 98 to 351 s each on 16 vCPUs (AMD EPYC, Intel Xeon).", "levels of the glass in our DFT code, once with HSE06 and twice with dielectric-dependent PBE0, 6 runs (99 atoms): 183 to 368 s each on 16 vCPUs (AMD EPYC).", "melt and quench of the insulator on the channel with PET-MAD, 10 runs (285 atoms): 648 to 1,609 s each on 16 vCPUs (AMD EPYC, Intel Xeon).", "r²SCAN relaxation of the stack in our DFT code, 10 runs (375 atoms): 331 to 1,126 s each on 16 vCPUs (AMD EPYC, Intel Xeon)."]}